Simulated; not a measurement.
{"formula": "Sr4PBr5", "space_group": "C2/m", "property": "relaxed structure and formation energy", "method": {"name": "r²SCAN+rVV10", "program": "dft"}, "notes": ["A learned potential took the relaxation's first steps, and DFT finished it. No distortion of lower symmetry was looked for, except any that an order of spins or orbitals brings, so the crystal may be unstable against one.", "The hull is built from a list of measured and predicted phases of these elements, in the same method. Most of those were relaxed by a learned potential and then loosely by DFT, which in a few left the potential's cell as it was.", "A label such as Sr1 counts that element's sites, in the structure's order.", "Our list of phases has no other structure of this formula, so none was compared.", "The gap of a halide in r²SCAN+rVV10 is typically 25 to 35% too narrow, by our tests."], "values": {"formation_energy_eV_per_atom": -2.171, "energy_above_hull_meV_per_atom": 19, "cohesive_energy_eV_per_atom": 4.04, "band_gap_eV": 2.29, "gap_is_direct": false, "least_direct_gap_eV": 2.31, "density_g_per_cm3": 3.73, "volume_Å3_per_atom": 34.77, "magnetic_order": "none", "dimensions_of_bonding": 3, "is_polar": false, "nearest_neighbours_Å": {"Sr–P": 3.01, "Sr–Br": 3.02}, "neighbours": {"Sr1": "1 P at 3.01 Å and 5 Br (2 at 3.02, 2 at 3.14 and 1 at 3.15 Å) [SrPBr₅ octahedron, angles 78 to 99°]", "Sr2": "2 P at 3.02 Å and 4 Br (1 at 3.07, 1 at 3.12 and 2 at 3.16 Å) [SrP₂Br₄ octahedron, angles 87 to 95°]", "P": "6 Sr (2 at 3.01 and 4 at 3.02 Å)", "Br1": "4 Sr at 3.16 Å", "Br2": "4 Sr (1 at 3.12, 2 at 3.14 and 1 at 3.15 Å)", "Br3": "3 Sr (2 at 3.02 and 1 at 3.07 Å)"}, "lowest_mixture_of_other_formulas": [{"formula": "Sr3PBr3", "space_group": "I4_132", "share_of_atoms": 0.7, "formation_energy_eV_per_atom": -2.089, "structure_is_by_analogy": true}, {"formula": "SrBr2", "space_group": "P4/n", "share_of_atoms": 0.3, "formation_energy_eV_per_atom": -2.424, "structure_is_from": "the Materials Project"}], "energy_above_that_mixture_meV_per_atom": 19}, "structure": {"cell": {"a": 19.158, "b": 4.462, "c": 8.559, "beta": 108.11}, "sites": [["Sr", "4i", 0.1653, 0, 0.1195], ["Sr", "4i", 0.4973, 0, 0.7603], ["P", "2a", 0, 0, 0], ["Br", "2c", 0, 0, 0.5], ["Br", "4i", 0.3316, 0, 0.136], ["Br", "4i", 0.329, 0, 0.6382]], "relaxed_in": "r²SCAN+rVV10", "before_relaxation": {"source": "a calculated one from the Open Quantum Materials Database", "space_group": "C2/m", "cell": {"a": 19.403, "b": 4.503, "c": 8.79, "beta": 106.3}, "sites": [["Sr", "4i", 0.1618, 0, 0.1103], ["Sr", "4i", 0.4993, 0, 0.7649], ["P", "2a", 0, 0, 0], ["Br", "2c", 0, 0, 0.5], ["Br", "4i", 0.3306, 0, 0.1342], ["Br", "4i", 0.3333, 0, 0.6549]]}}, "notes_on_the_results": {"notes": ["Through its 1 P and 5 Br, Sr1 shares edges with 8 Sr, and corners with 2 Sr (Sr–P/Br–Sr 167 to 180°). Through its 2 P and 4 Br, Sr2 shares edges with 8 Sr, and corners with 5 Sr (Sr–P/Br–Sr 167 to 180°).", "The formation energy is relative to fcc Sr (ferromagnetic in r²SCAN+rVV10, unlike the real metal; the moments lower that metal by about 8 meV per Sr atom), black P (measured enthalpies usually start from red P or else from white P, which lies higher) and solid Br₂.", "No moments survive from a start with parallel spins.", "The band gap is indirect, from Γ to the zone-boundary point k = (1, 0, 0). The least direct gap lies at the zone-boundary point k = (1, 0, 0). Here k is in the reciprocal axes of the conventional cell."], "on_the_method": {"known_error": "On compounds with a large volume per atom in our tests, it missed measured formation enthalpies by 0.06 eV per atom and volumes by 1.7% on average. Its competing phases and elements may have used any of our builds. Put on one zero, their energies agreed within 0.13 meV per atom in nine of ten, but about one magnetic run in fifty ended in another state."}}, "run_times": {"relaxation_and_ground_state": ["The learned potential PET-MAD, first guess at the structure, which DFT may not use (10 atoms): 18 s on 4 vCPUs (AMD EPYC).", "r²SCAN+rVV10 single point (10 atoms, 36 k-points, spin-polarised): 15 s on 4 vCPUs (Intel Xeon).", "r²SCAN+rVV10 single point (10 atoms, 135 k-points): 7 s on 16 vCPUs (Intel Xeon).", "r²SCAN+rVV10 relaxation (10 atoms, 36 k-points, 6 steps): 9 s on 16 vCPUs (Intel Xeon).", "r²SCAN+rVV10 single point with band energies (10 atoms, 36 k-points, bands at 65 k-points): 9 s on 16 vCPUs (Intel Xeon).", "r²SCAN+rVV10 single point with band energies (10 atoms, 36 k-points, bands at 10 k-points): 14 s on 4 vCPUs (Intel Xeon).", "Together these used 9.8 vCPU-minutes."]}}